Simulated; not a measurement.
{"formula": "CoNi8", "space_group": "I4/mmm", "property": "magnetic ground state among collinear orders", "method": {"name": "r²SCAN", "program": "dft", "known_error": "On metals of V to Ni other than oxides and halides in our tests, it told rightly whether a magnet has a net moment or is an antiferromagnet in 82 of 96, made strong magnets' net moments 14% too large on average, and gave moments to 13 of 22 that have no magnetic order. Its competing phases and elements may have used one too. Put on one zero, their energies agreed within 0.13 meV per atom in nine of ten, but about one magnetic run in fifty ended in another state."}, "notes": ["The moments are spins alone, and a site's is that within a sphere whose radius is about 0.4 of its atom's shortest bond.", "A label such as Ni1 counts that element's sites, in the structure's order.", "Moments that are too large can reverse the polarisation's sign, as they do in iron.", "In our tests r²SCAN made most magnetic metals' net moments too large, a few by over half. A weak moment can be several times too large, and even a large one may not be real."], "caution": "Some of these results are doubtful; see the notes after them.", "structure": {"cell": {"a": 7.366, "c": 3.49}, "sites": [["Co", "2a", 0, 0, 0], ["Ni", "8h", 0.3349, 0.3349, 0], ["Ni", "8i", 0.3323, 0, 0]], "relaxed_in": "r²SCAN", "starting_structure": "a calculated one from the Alexandria database"}, "values": {"magnetic_order": "ferromagnetic", "kind_of_order_is_decided_in_this_method": true, "net_moment_μB_per_formula_unit": 7.87, "magnetisation_T": 0.97, "site_moments_μB": {"Co": 2.08, "Ni1": 0.8, "Ni2": 0.82}, "spin_polarisation_at_fermi_level_percent": -68, "list_of_orders": [{"order": "parallel spins", "energy_meV_per_magnetic_atom": 0}, {"order": "spins opposed in none of the Ni1–Ni1 pairs at 2.43 Å, none of the Co–Ni2 pairs at 2.45 Å and 1/12 of the Ni1–Ni2 pairs at 2.46 Å", "energy_meV_per_magnetic_atom": 27}, {"order": "spins opposed in none of the Ni1–Ni1 pairs at 2.43 Å, none of the Co–Ni2 pairs at 2.45 Å and 1/3 of the Ni1–Ni2 pairs at 2.46 Å (0.5 to 0.8 μB on Ni)", "energy_meV_per_magnetic_atom": 71}, {"order": "Co opposed to Ni (spins opposed in none of the Ni1–Ni1 pairs at 2.43 Å, all of the Co–Ni2 pairs at 2.45 Å and none of the Ni1–Ni2 pairs at 2.46 Å) (1.4 μB on Co)", "energy_meV_per_magnetic_atom": 96}]}, "ground_state": {"method": "r²SCAN", "program": "dft", "energy_above_hull_meV_per_atom": 0}, "notes_on_the_results": {"notes": ["By their coarse meshes of k-points, the list's energies can be several meV off.", "The polarisation is averaged over about 0.1 eV, and is negative since it favours the minority spin.", "This is the lowest state found from 11 collinear starts. The list's distances and energies, per Co or Ni atom, are from rougher runs with fewer k-points, on the structure relaxed from parallel spins. With the two compared states relaxed and with the full k-points, the best other state of short period lies 69 meV per Co or Ni atom higher. An order that turns over less often, as with two layers up and two down, lies closer to parallel spins, at +26 meV per Co or Ni atom with the full k-points, but isn't counted as the best other state. The list leaves out further states, from +106 up."]}}